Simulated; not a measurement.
{"formula": "K2AgTaSe4", "space_group": "Fddd", "property": "orbital make-up of the electronic states", "method": {"name": "r²SCAN+rVV10, with Löwdin's projections of the states", "program": "our DFT code", "known_error": "In our tests on 61 crystals, our DFT code and VASP agreed within 0.05 eV on a centre and 1 point on a share nine times in ten, but another choice of orbitals often changes a share by 10 to 60% of itself, and typically moves a centre by 0.1 eV, or by 0.3 for an early metal's d and 0.7 for a metal's p."}, "notes": ["Our DFT code projects the states on free atoms' orbitals, made orthogonal by Löwdin's method, and our own script averages over energy, so counts and shares are approximate.", "A shell's centre is the mean energy of the middle 80% of its filled states, over all its element's atoms, and its marks are the means around their 10% and 90% points. Its count includes its share of the bonds, so a formally empty shell has one too.", "Energies are from the valence-band top, and states are counted down to −12 eV, or −17 for K 3p, Ta 5d and Se 4p. A shell may have gaps between its marks, so its centre is a mean and needn't be a level. Weight in a distant band can pull a mark far out, and the centre too.", "The shares of the highest filled and the lowest empty state are means over any states that are degenerate with them. Those within 0.3 eV can differ, since a flatter band nearby can outweigh that state.", "The rest of the states lies in shells that aren't named, such as most elements' outer s, or in no orbital, as between the atoms. Most metals' empty p shells aren't projected on, so their neighbours' counts and shares take in part of that weight.", "These states are calculated without spin–orbit coupling, which would split Se 4p and Ta 5d.", "The remaining notes are on the crystal's structure and ground state.", "r²SCAN+rVV10 puts Cu's and Ag's filled d levels too high, so such a compound's gap is typically 0.6 to 1.1 eV too narrow, and can close."], "structure": {"origin_choice": 2, "cell": {"a": 6.064, "b": 13.464, "c": 23.334}, "sites": [["K", "16g", 0.125, 0.125, 0.4429], ["Ag", "8a", 0.125, 0.125, 0.125], ["Ta", "8b", 0.125, 0.125, 0.625], ["Se", "32h", 0.0932, 0.2679, 0.9354]], "relaxed_in": "r²SCAN+rVV10", "starting_structure": "a calculated one, made by putting other elements into a structure from the Materials Project or the Crystallography Open Database and relaxing it with the learned potential PET-OMat"}, "values": {"filled_shells": {"K 3p": {"electrons_per_atom": 6.0, "centre_eV": -13.57, "lower_mark_eV": -13.7, "upper_mark_eV": -13.5}, "Ag 4d": {"electrons_per_atom": 9.8, "centre_eV": -3.66, "lower_mark_eV": -4.4, "upper_mark_eV": -1.6}, "Ta 5d": {"electrons_per_atom": 3.8, "centre_eV": null, "lower_mark_eV": null, "upper_mark_eV": -1.6}, "Se 4p": {"electrons_per_atom": 4.7, "centre_eV": -2.02, "lower_mark_eV": -3.9, "upper_mark_eV": -0.4}}, "shares_within_0.3_eV_of_the_valence_band_top_percent": {"Se 4p": 85, "Ag 4d": 11, "Ta 5d": 1, "the rest": 3}, "shares_within_0.3_eV_of_the_conduction_band_bottom_percent": {"Ta 5d": 57, "Se 4p": 27, "Ag 4d": 1, "the rest": 14}, "shares_of_the_highest_filled_state_percent": {"Se 4p": 86, "Ag 4d": 12, "the rest": 2}, "shares_of_the_lowest_empty_state_percent": {"Ta 5d": 53, "Se 4p": 26, "Ag 4d": 2, "the rest": 19}}, "ground_state": {"method": "r²SCAN+rVV10", "program": "our DFT code", "energy_above_hull_meV_per_atom": 0, "magnetic_order": "none"}, "notes_on_the_results": {"notes": ["Part of Ta 5d lies far down, among the s bands, which pull its lower mark down to −7.9 eV, and can pull its centre too, which comes out at −2.56 eV, so neither is given as a value.", "The highest energy at which K 3p holds most of the states is −13.49 eV, and the next band begins 0.60 eV above that."]}, "run_times": {"this_property": ["Our DFT code, r²SCAN+rVV10 single point with density of states (16 atoms, 5×5×5 k-mesh, 11×11×11 k-mesh for the density of states): 2.0 min on 16 vCPUs (Intel Xeon)."]}}